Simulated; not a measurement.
{"title": "On bare MgO(100), one Mg atom takes 2 Cl and then 1 THF", "sort": "ligand addition", "process": "A model of a step in thermal atomic layer etching. Materials and reagents are varied systematically, so this pair needn't be a known or workable etch.", "surface": "bare MgO(100). The reacting atom is one of the top Mg atoms, chosen for its low coordination. It starts with 5 O as neighbours.", "notation": "Each energy is that of its equation's right side less the left, so it's negative where energy is released. What isn't in square brackets is a gas. THF is tetrahydrofuran.", "series": [{"series": "On oxides, a metal atom takes 2 Cl and then 1 THF", "what_changes": "the surface", "here": "bare MgO(100)"}, {"series": "On the (100) face of a rock-salt oxide, a metal atom takes 2 Cl and then 1 THF", "what_changes": "the compound", "here": "MgO"}, {"series": "On bare MgO(100), one Mg atom takes 2 Cl and then 1 of a neutral base", "what_changes": "the ligand", "here": "THF"}, {"series": "On bare MgO(100), one Mg atom takes 2 Cl and then one THF after another", "what_changes": "their number", "here": 1}], "method": {"slab": "The slab was cut from the bulk crystal, with 3 planes, of which the lowest is held. Its back is bare and relaxed. For this record DFT relaxed all but the 32 held atoms of the slab's 96 (Mg₄₈O₄₈), in a periodic cell of 11.87 by 11.87 Å at 90° (1.41 nm²) that is 25 Å high.", "dft": "Plane-wave PAW DFT in our DFT code, with a cutoff of 570 eV (around which the plane waves fade out), the Γ point alone, Gaussian smearing of 0.02 eV and a dipole correction. Each gas is one molecule in a box, at the same cutoff. Structures were converged on r²SCAN+rVV10's own forces, to 0.03 eV/Å unless a doubt says otherwise, by our optimiser, in which a learned potential only chooses the next point. Each energy is then a single point with a search for lower electronic states, magnetic ones included. The values in HSE06-D3(BJ), rev-vdW-DF2, RPBE and ωB97M-V are such single points on r²SCAN+rVV10's structures, and not those methods' own minima or saddles. RPBE has no dispersion term, so can put a state that dispersion binds, as it does a large adsorbed molecule, far too high.", "search": "Each changed surface was searched with the potential PET-MAD-S 1.6, learned from r²SCAN without spin, with D3(BJ) added, in 528 to 768 relaxations from random starts, short hot dynamics, ligands placed anew, hops of anions and hops of protons. Only forms in which every ligand is whole and bonded to the reacting atom, and no other metal atom has moved by over 1.6 Å, were counted. Those counts include a deeper search, from new starts and with more moves of anions, for the surface with 2 Cl on its Mg atom and 2 H on its O atoms, the surface with 2 Cl and 1 THF on its Mg atom and 2 H on its O atoms and the surface without its Mg atom and with 2 H in its place. Some of its starts had the Cl and OH where other ligands' searches had put them. The vacancy was also searched without the limit on moves, which gained 0.1 eV at most. Molecules' shapes and spins were searched with the learned potential OrbMol-v2. DFT relaxed the lowest one or few of each, and its own lowest is given. A lower form may exist.", "crystal": "The bulk crystal is MgO in the space group Fm-3m, relaxed in r²SCAN+rVV10, with a 8×8×8 mesh of k-points."}, "known_errors": ["This sort of step hasn't been checked against measurements on surfaces.", "A search with twice the effort and another seed led DFT to a form of one of the changed surfaces over 0.1 eV lower in 11 of 46 repeated cases (by up to 1.33 eV). Those repeats were made without any deeper search. On halides, slabs with 1.5 to 2.1 times the atoms changed 12 cases' energies by 0.076 eV on average (2.1% of their mean size), and by at most 0.22. VASP, on the same structures and where it found the same total moments, changed 26 cases' energies by 0.035 eV on average (1.3% of their mean size), and by at most 0.18. A finer k-mesh changed 24 cases' energies by 0.007 eV on average (0.2% of their mean size), and by at most 0.08.", "With two or more ligands on the atom, one search alone can miss a far lower form. ", "Molecules and crystals passed our check of the changes between like cases, against measured or tabulated enthalpies, which include the vibrations that these energies lack. r²SCAN+rVV10's mean errors, with their shares of the enthalpies' mean size, were 0.17 eV (5%) for 19 sublimations of halides, 0.10 eV (9%) for 13 gaseous dimers and adducts, 0.31 eV (33%) for 9 gas reactions that each exchange two to four F for Cl (half of it from InF₃ alone) and 0.33 eV (35%) for 4 reactions that form gaseous acetylacetonates. In the first two groups its values mostly lie above the enthalpies. On r²SCAN+rVV10's structures the four shares were 4, 8, 50 and 52% in HSE06-D3(BJ); 11, 10, 39 and 46% in rev-vdW-DF2; 43, 42, 41 and 53% in RPBE; 4, 5, 35 and 24% in ωB97M-V.", "Energies are electronic ones, extrapolated to no smearing, with no zero-point, thermal or entropy terms and no spin–orbit coupling. They hold for this slab and coverage, and the slab's size wasn't varied for this case.", "These are differences between minima. No barrier was calculated, nor any decomposition of the ligands, and each gas is the one written molecule, though some would condense or form larger ones."], "values": [{"quantity": "energy to take up the last ligand", "definition": "[the surface with 2 Cl on its Mg atom and 2 H on its O atoms] + THF → [the surface with 2 Cl and 1 THF on its Mg atom and 2 H on its O atoms]", "eV": {"r²SCAN+rVV10": -1.19, "HSE06-D3(BJ)": -1.2, "rev-vdW-DF2": -1.01, "RPBE": -0.08, "ωB97M-V": -1.23}, "agreement": "The 4 methods with dispersion agree on the sign, and span 0.22 eV, or 18% of r²SCAN+rVV10's value. RPBE, without dispersion, has the same sign as r²SCAN+rVV10."}, {"quantity": "energy for the atom to leave with its ligands", "definition": "[the surface with 2 Cl and 1 THF on its Mg atom and 2 H on its O atoms] → [the surface without its Mg atom and with 2 H in its place] + MgCl₂(THF)", "eV": {"r²SCAN+rVV10": 3.27, "HSE06-D3(BJ)": 3.72, "rev-vdW-DF2": 2.81, "RPBE": 1.28, "ωB97M-V": 3.23}, "agreement": "The 4 methods with dispersion agree on the sign, and span 0.91 eV, or 28% of r²SCAN+rVV10's value. RPBE, without dispersion, has the same sign as r²SCAN+rVV10."}, {"quantity": "energy of the whole removal from this site", "definition": "[the starting surface] + 2 HCl + THF → [the surface without its Mg atom and with 2 H in its place] + MgCl₂(THF)", "eV": {"r²SCAN+rVV10": -0.29, "HSE06-D3(BJ)": -0.03, "rev-vdW-DF2": -0.19, "RPBE": -0.15, "ωB97M-V": -0.25}, "agreement": "The 4 methods with dispersion agree on the sign, and span 0.26 eV, or 90% of r²SCAN+rVV10's value. RPBE, without dispersion, has the same sign as r²SCAN+rVV10."}, {"quantity": "energy of the whole removal from the bulk crystal", "definition": "[one Mg atom's share of the bulk crystal] + 2 HCl + THF → MgCl₂(THF) + H₂O", "eV": {"r²SCAN+rVV10": 0.16, "HSE06-D3(BJ)": 0.33, "rev-vdW-DF2": 0.07, "RPBE": -0.37, "ωB97M-V": 0.13}, "agreement": "The 4 methods with dispersion agree on the sign, and span 0.26 eV, or 162% of r²SCAN+rVV10's value. RPBE, without dispersion, has the opposite sign to r²SCAN+rVV10."}], "notes": ["In the search for the surface with 2 Cl on its Mg atom and 2 H on its O atoms, the learned potential met a form 0.20 eV below its own lowest, in which a ligand was no longer bonded to the reacting atom, and which DFT didn't calculate. That form was passed over, so the state may be metastable.", "In the search for the surface with 2 Cl and 1 THF on its Mg atom and 2 H on its O atoms, the learned potential met a form 0.18 eV below its own lowest, in which a ligand was no longer bonded to the reacting atom, and which DFT didn't calculate. That form was passed over, so the state may be metastable."], "states": {"about": "All of these are r²SCAN+rVV10's, unless a key names another method. An atom's number is its place in the cell, and a bonded neighbour is any atom within about 1.3 times the sum of the covalent radii. A slab's gap and edges are those of the whole thin slab at its k-points, surface states and underside included, so they aren't the material's own. Where a molecule has no bound empty level, its LUMO is a state of its box. The dipole is the whole cell's, and is positive where its positive end is on top. Numbers differ from state to state. Positions are those of the reacting atom, its ligands and their bonded neighbours, or of the atoms around a vacancy, with the vacuum along +z.", "each": [{"state": "the starting surface", "formula": "Mg₄₈O₄₈", "bonded_neighbours_Å": {"Mg74": "O58 2.08, O90 2.10, O89 2.10, O85 2.10, O86 2.10"}, "bonds_that_tie_it_to_the_surface_Å": {"Mg74": [2.08, 2.1, 2.1, 2.1, 2.1]}, "bader_charges_e": {"Mg74": 1.74}, "gap_eV": {"r²SCAN+rVV10": 4.09, "HSE06-D3(BJ)": 4.89}, "band_edges_from_the_vacuum_eV": {"r²SCAN+rVV10": {"highest_filled": -5.45, "lowest_empty": -1.36}, "HSE06-D3(BJ)": {"highest_filled": -6.1, "lowest_empty": -1.22}}, "dipole_e_Å": 0.0, "positions_Å": "O58 5.91 2.96 8.12; Mg74 5.91 2.96 10.20; O85 4.43 1.48 10.24; O86 4.43 4.44 10.24; O89 7.40 1.48 10.24; O90 7.40 4.44 10.24"}, {"state": "the surface with 2 Cl on its Mg atom and 2 H on its O atoms", "formula": "Mg₄₈H₂O₄₈Cl₂", "bonded_neighbours_Å": {"Mg74": "O89 1.98, O85 1.99, Cl99 2.37, Cl100 2.37", "H97": "O90 0.98", "H98": "O86 0.98"}, "bonds_that_tie_it_to_the_surface_Å": {"Mg74": [1.98, 1.99]}, "ligands'_bonds_to_metal_atoms_Å": ["Cl: Cl99–Mg74 2.37", "Cl: Cl100–Mg73 2.51, Cl100–Mg74 2.37"], "rise_from_its_starting_place_Å": 1.2, "bader_charges_e": {"Mg74": 1.72, "Cl99": -0.81, "Cl100": -0.89, "sum over the ligands": -1.69}, "gap_eV": {"r²SCAN+rVV10": 4.16, "HSE06-D3(BJ)": 4.97}, "dipole_e_Å": -0.8}, {"state": "the surface with 2 Cl and 1 THF on its Mg atom and 2 H on its O atoms", "formula": "Mg₄₈C₄H₁₀O₄₉Cl₂", "other_starts_relaxed_by_dft_lie_higher_by_eV": [0.48], "bonded_neighbours_Å": {"Mg74": "O85 2.02, O86 2.03, O101 2.20, Cl97 2.50, Cl98 2.54", "H99": "O90 0.98", "H100": "O89 0.98"}, "bonds_that_tie_it_to_the_surface_Å": {"Mg74": [2.02, 2.03]}, "ligands'_bonds_to_metal_atoms_Å": ["Cl: Cl97–Mg74 2.50, Cl97–Mg75 2.80", "Cl: Cl98–Mg73 2.72, Cl98–Mg74 2.54", "THF: O101–Mg70 2.26, O101–Mg74 2.20"], "rise_from_its_starting_place_Å": 1.17, "bader_charges_e": {"Mg74": 1.75, "Cl97": -0.84, "Cl98": -0.84, "O101": -1.18, "sum over the ligands": -1.73}, "gap_eV": {"r²SCAN+rVV10": 4.14, "HSE06-D3(BJ)": 4.96}, "band_edges_from_the_vacuum_eV": {"r²SCAN+rVV10": {"highest_filled": -5.72, "lowest_empty": -1.58}, "HSE06-D3(BJ)": {"highest_filled": -6.43, "lowest_empty": -1.47}}, "dipole_e_Å": -0.21, "positions_Å": "Mg70 2.82 2.96 10.19; Mg73 5.83 -0.05 10.32; Mg74 5.15 2.95 11.37; Mg75 5.84 5.97 10.30; O85 4.35 1.47 10.26; O86 4.36 4.45 10.27; O89 7.61 1.45 10.30; O90 7.60 4.48 10.30; Cl97 6.14 4.75 12.81; Cl98 6.11 1.07 12.78; H99 7.28 4.41 11.22; H100 7.28 1.49 11.23; O101 3.21 2.98 12.42; C102 2.81 1.85 13.23; C103 3.18 2.27 14.64; C104 2.99 3.80 14.64; C105 2.80 4.16 13.17; H106 3.35 0.98 12.87; H107 1.73 1.71 13.10; H108 2.56 1.77 15.39; H109 4.22 2.01 14.83; H110 2.12 4.11 15.23; H111 3.87 4.30 15.05; H112 1.75 4.35 12.91; H113 3.43 4.98 12.83"}, {"state": "THF", "formula": "C₄H₈O", "bader_charges_e": {"O1": -1.09}}, {"state": "the surface without its Mg atom and with 2 H in its place", "formula": "Mg₄₇H₂O₄₈", "other_starts_relaxed_by_dft_lie_higher_by_eV": [0.28], "bonded_neighbours_Å": {"H96": "O84 0.97", "H97": "O89 0.97", "O89": "H97 0.97, Mg78 2.12, Mg42 2.19, Mg74 2.20, Mg77 2.20", "O84": "H96 0.97, Mg69 2.12, Mg37 2.19, Mg70 2.20, Mg73 2.20", "O58": "Mg10 2.01, Mg42 2.04, Mg37 2.04, Mg38 2.06, Mg41 2.06", "O88": "Mg76 2.01, Mg73 2.05, Mg77 2.05, Mg41 2.10", "O85": "Mg71 2.01, Mg70 2.05, Mg74 2.05, Mg38 2.10"}, "gap_eV": {"r²SCAN+rVV10": 3.96, "HSE06-D3(BJ)": 4.78}, "dipole_e_Å": 0.04, "positions_Å": "O58 5.91 2.96 8.05; O84 4.41 1.46 10.28; O85 4.33 4.55 10.27; O88 7.50 1.37 10.27; O89 7.42 4.46 10.28; H96 5.07 2.12 10.54; H97 6.75 3.80 10.54"}, {"state": "MgCl₂(THF)", "formula": "MgC₄H₈OCl₂", "other_starts_relaxed_by_dft_lie_higher_by_eV": [0.0], "bonded_neighbours_Å": {"Mg1": "O4 1.99, Cl2 2.21, Cl3 2.21"}, "bader_charges_e": {"Mg1": 1.72, "Cl2": -0.86, "Cl3": -0.86, "O4": -1.19}, "homo_lumo_gap_eV": {"r²SCAN+rVV10": 6.13, "HSE06-D3(BJ)": 6.62}, "positions_Å": "Mg1 7.28 10.22 7.45; Cl2 5.28 9.31 7.26; Cl3 8.75 11.66 6.62; O4 8.21 9.26 8.94; C5 9.60 9.39 9.32; C6 10.10 7.96 9.30; C7 8.88 7.14 9.76; C8 7.70 8.11 9.67; H9 10.07 10.07 8.60; H10 9.63 9.83 10.32; H11 10.39 7.68 8.29; H12 10.97 7.83 9.95; H13 9.00 6.78 10.79; H14 8.73 6.27 9.13; H15 7.38 8.47 10.65; H16 6.83 7.75 9.12"}, {"state": "HCl", "formula": "HCl", "bonded_neighbours_Å": {"H1": "Cl2 1.28"}, "bader_charges_e": {"H1": 0.29, "Cl2": -0.29}}, {"state": "H₂O", "formula": "H₂O", "bonded_neighbours_Å": {"H1": "O2 0.96"}, "bader_charges_e": {"H1": 0.57, "O2": -1.14}}]}, "run_times": ["r²SCAN+rVV10 relaxation in our DFT code, with the learned potential PET-MAD choosing the steps, 8 runs (96 to 113 atoms): 30 to 123 s each on 16 vCPUs (AMD EPYC, Intel Xeon).", "r²SCAN+rVV10 single point in our DFT code, with a search for lower electronic states, 8 runs (96 to 113 atoms): 42 to 137 s each on 16 vCPUs (AMD EPYC, Intel Xeon).", "search for low forms with the learned potential PET-MAD and D3(BJ), 19 runs (97 to 124 atoms): 858 to 2,909 s each on 16 vCPUs (AMD EPYC, Intel Xeon).", "search for low forms with the learned potential PET-MAD and D3(BJ) (96 atoms): 1,757 s on 32 vCPUs (AMD EPYC).", "rev-vdW-DF2 single point in our DFT code, with a search for lower electronic states, 5 runs (96 to 113 atoms): 24 to 119 s each on 16 vCPUs (AMD EPYC, AMD EPYC 9755, Intel Xeon).", "RPBE single point in our DFT code, with a search for lower electronic states, 5 runs (96 to 113 atoms): 19 to 72 s each on 16 vCPUs (AMD EPYC, Intel Xeon, Intel Xeon 6975P-C).", "HSE06-D3(BJ) single point in our DFT code, with a search for lower electronic states, 2 runs (96 to 113 atoms): 13 to 15 s each on one H100.", "ωB97M-V single point in our DFT code, with a search for lower electronic states, 3 runs (96 to 97 atoms): 21 to 29 s each on one H200.", "HSE06-D3(BJ) single point in our DFT code, with a search for lower electronic states (100 atoms): 380 s on 16 vCPUs (Intel Xeon).", "ωB97M-V single point in our DFT code, with a search for lower electronic states (100 atoms): 949 s on 16 vCPUs (AMD EPYC).", "ωB97M-V single point in our DFT code, with a search for lower electronic states (113 atoms): 29 s on one H100.", "search for a molecule's low forms with the learned potential OrbMol-v2, 4 runs (2 to 16 atoms): 8 to 43 s each on 8 vCPUs (AMD EPYC).", "r²SCAN+rVV10 relaxation of a molecule in our DFT code, with the learned potential OrbMol-v2 choosing the steps, 5 runs (2 to 16 atoms): 13 to 265 s each on 16 vCPUs (AMD EPYC, Intel Xeon).", "r²SCAN+rVV10 single point of a molecule in our DFT code, with a search for lower electronic states, 5 runs (2 to 16 atoms): 32 to 129 s each on 8 vCPUs (AMD EPYC, Intel Xeon).", "rev-vdW-DF2 single point of a molecule in our DFT code, with a search for lower electronic states, 4 runs (2 to 16 atoms): 18 to 76 s each on 8 vCPUs (AMD EPYC, Intel Xeon).", "RPBE single point of a molecule in our DFT code, with a search for lower electronic states, 4 runs (2 to 16 atoms): 9 to 33 s each on 8 vCPUs (AMD EPYC, Intel Xeon).", "HSE06-D3(BJ) single point of a molecule in our DFT code, with a search for lower electronic states, 3 runs (2 to 13 atoms): 17 to 38 s each on 8 vCPUs (AMD EPYC).", "a run of our DFT code that needed more memory (13 atoms): 41 s on 8 vCPUs (AMD EPYC).", "ωB97M-V single point of a molecule in our DFT code, with a search for lower electronic states (13 atoms): 18 s on one H200.", "HSE06-D3(BJ) single point in our DFT code, with a search for lower electronic states, 2 runs (97 atoms): 15 to 19 s each on one H200.", "HSE06-D3(BJ) single point of a molecule in our DFT code, with a search for lower electronic states (16 atoms): 87 s on 16 vCPUs (Intel Xeon).", "ωB97M-V single point of a molecule in our DFT code, with a search for lower electronic states (16 atoms): 89 s on 16 vCPUs (AMD EPYC).", "ωB97M-V single point of a molecule in our DFT code, with a search for lower electronic states, 2 runs (2 to 3 atoms): 60 to 66 s each on 8 vCPUs (AMD EPYC).", "r²SCAN+rVV10 single point of the bulk crystal in our DFT code, with a search for lower electronic states (2 atoms): 5 s on 16 vCPUs (AMD EPYC).", "rev-vdW-DF2 single point of the bulk crystal in our DFT code, with a search for lower electronic states (2 atoms): 4 s on 16 vCPUs (AMD EPYC).", "RPBE single point of the bulk crystal in our DFT code, with a search for lower electronic states (2 atoms): 4 s on 16 vCPUs (AMD EPYC).", "HSE06-D3(BJ) single point of the bulk crystal in our DFT code, with a search for lower electronic states (2 atoms): 14 s on one H200.", "ωB97M-V single point of the bulk crystal in our DFT code, with a search for lower electronic states (2 atoms): 16 s on one H100."]}